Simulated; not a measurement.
{"formula": "CaRh2PdGa4", "space_group": "R-3m", "property": "relaxed structure and formation energy", "method": {"name": "r²SCAN", "program": "dft", "known_error": "On alloys and other crystals with few anions or none in our tests, it missed measured formation enthalpies by 0.05 eV per atom and volumes by 1.5% on average. Its competing phases and elements may have used any of our builds. Put on one zero, their energies agreed within 0.13 meV per atom in nine of ten, but about one magnetic run in fifty ended in another state."}, "notes": ["A learned potential took the relaxation's first steps, and DFT finished it. No distortion of lower symmetry was looked for, except any that an order of spins or orbitals brings, so the crystal may be unstable against one.", "The hull is built from a list of measured and predicted phases of these elements, in the same method. Most of those were relaxed by a learned potential and then loosely by DFT, which in a few left the potential's cell as it was.", "In our tests the cohesive energies of 22 transition metals missed by 0.4 eV per atom on average, and a compound carries its elements' errors in proportion.", "The states at the Fermi level are averaged over about 0.1 eV.", "A label such as Ga1 counts that element's sites, in the structure's order.", "Our list of phases has no other structure of this formula, so none was compared."], "structure": {"cell": {"a": 4.213, "c": 26.784}, "sites": [["Ca", "3a", 0, 0, 0], ["Rh", "6c", 0, 0, 0.2304], ["Pd", "3b", 0, 0, 0.5], ["Ga", "6c", 0, 0, 0.1304], ["Ga", "6c", 0, 0, 0.4025]], "relaxed_in": "r²SCAN", "before_relaxation": {"source": "a calculated one from the Alexandria database", "space_group": "R-3m", "cell": {"a": 4.261, "c": 26.668}, "sites": [["Ca", "3a", 0, 0, 0], ["Rh", "6c", 0, 0, 0.232], ["Pd", "3b", 0, 0, 0.5], ["Ga", "6c", 0, 0, 0.1297], ["Ga", "6c", 0, 0, 0.4003]]}}, "values": {"formation_energy_eV_per_atom": -0.625, "energy_above_hull_meV_per_atom": 102, "cohesive_energy_eV_per_atom": 4.18, "band_gap_eV": 0.0, "states_at_fermi_level_per_eV_per_atom": 0.44, "unenhanced_sommerfeld_coefficient_mJ_per_K2_per_mol_of_atoms": 1.04, "density_g_per_cm3": 7.64, "volume_Å3_per_atom": 17.15, "magnetic_order": "none", "dimensions_of_bonding": 3, "is_polar": false, "nearest_neighbours_Å": {"Rh–Ga": 2.54, "Pd–Ga": 2.61, "Ca–Ga": 3.06}, "neighbours": {"Ca": "6 Ga at 3.06 Å", "Rh": "7 Ga (3 at 2.54, 3 at 2.60 and 1 at 2.68 Å) and 3 Pd at 2.97 Å", "Pd": "8 Ga (2 at 2.61 and 6 at 2.62 Å) and 6 Rh at 2.97 Å", "Ga1": "4 Rh (3 at 2.54 and 1 at 2.68 Å), 3 Pd at 2.62 Å and 3 Ga at 2.93 Å", "Ga2": "3 Rh at 2.60 Å, 1 Pd at 2.61 Å, 3 Ga at 2.93 Å and 3 Ca at 3.06 Å"}, "shortest_distances_of_other_pairs_Å": {"Ca–Rh": 3.68}, "lowest_mixture_of_other_formulas": [{"formula": "Ca2Rh3Ga9", "space_group": "C2/c", "share_of_atoms": 0.292, "formation_energy_eV_per_atom": -0.653, "structure_is_from": "Alexandria"}, {"formula": "CaPd3Ga2", "space_group": "Imma", "share_of_atoms": 0.25, "formation_energy_eV_per_atom": -0.818, "structure_is_from": "our own calculations"}, {"formula": "CaRh2Ga3", "space_group": "P6/mmm", "share_of_atoms": 0.25, "formation_energy_eV_per_atom": -0.723, "structure_is_by_analogy": true}, {"formula": "RhGa", "space_group": "Pm-3m", "share_of_atoms": 0.208, "formation_energy_eV_per_atom": -0.727, "structure_is_from": "the Materials Project"}], "energy_above_that_mixture_meV_per_atom": 102}, "notes_on_the_results": {"notes": ["The formation energy is relative to fcc Ca, fcc Rh, fcc Pd (ferromagnetic in r²SCAN, unlike the real metal; the moments lower that metal by about 10 meV per Pd atom) and α-Ga.", "No lower state came from starting with parallel or opposed spins."]}, "run_times": {"relaxation_and_ground_state": ["The learned potential PET-MAD, first guess at the structure, which DFT may not use (8 atoms): 13 s on 4 vCPUs (Intel Xeon).", "r²SCAN single point, 8 runs (8 atoms): from 14 s (392 k-points, light settings) to 37 s (338 k-points, spin-polarised, light settings) on 4 vCPUs (Intel Xeon), summing to 3.2 min.", "r²SCAN single point, 4 runs (16 atoms, spin-polarised, light settings): from 8 s (169 k-points) to 21 s (196 k-points) on 16 vCPUs, summing to 59 s.", "r²SCAN relaxation (8 atoms, 338 k-points, 5 steps): 9 s on 16 vCPUs (AMD EPYC).", "r²SCAN single point with band energies (8 atoms, 392 k-points, bands at 180 k-points): 9 s on 16 vCPUs (AMD EPYC).", "Together these used 34 vCPU-minutes."]}}